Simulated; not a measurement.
{"what": "The least recoil energy that knocks SiO₂ off a surface, as in sputtering and in the ion step of plasma atomic layer etching", "surface": "Si₀.₅Ge₀.₅(100)-(2×1), with one H on each dimer atom, then modified (added O: 2 in the cell, or 1.6 per nm²)", "kick": "It's given to the group SiO₂, led by its Si, with ligands that it shared with its neighbours, along the outward normal. All its atoms get the same velocity, whereas a real collision usually hits one. Of a recoil of the Si alone, only 47% would be the motion of the group as a whole, so its threshold could be quite different.", "series": "Other records change the material, its ending, the modifier, its coverage, the kicked atoms or the angle.", "method": "Born–Oppenheimer molecular dynamics in plane-wave PAW DFT, with r²SCAN in VASP, a cutoff of 400 eV and no dipole correction. It has a shifted 2×2 mesh, Gaussian smearing of 0.08 eV, whose free energy it follows, and the PAW files Ge, H, O and Si.", "search": "The kicked atoms are given one common velocity, and the rest start still, at 0 K. Velocity Verlet moves them on VASP's forces, with no thermostat and a time step that keeps each move under about 0.1 Å. As bonds stretch, the electrons are solved again from spin-polarised starts, and a lower state is taken. A trial near the threshold then goes back to about where that state became the lower. The energy that it still gains is added to the outward motion of the kicked atoms and their ligands. A trial ends once the leading atom has turned back, or has come clear, with whatever it carries, by 2.5 Å more than the covalent radii's sum and at least 4 Å, or by 0.8 Å less once it's over the whole slab and pulled by under 0.2 eV/Å. One that does neither in 1.6 ps or 700 steps, or that nears the slab's next image, counts as not leaving. One that is clear counts as leaving if it has energy to spare. That is its kinetic energy along the normal, less the binding that remains and the numerical drift of the total energy, of which a hot molecule, or one with atoms that weren't kicked, is charged only its rise's share. The binding comes from the slab and the fragment calculated apart, each neutral and as it stands. Kicks are tried until one that takes it off and one that doesn't lie within 6%. That assumes that a stronger kick never does less, which can fail where the atom runs into others or can take them with it. Where that seemed likely, a weaker kick was tried too.", "limits": "This is one site and one direction, and counts only the first flight. What leaves is taken to be neutral, and the electrons stay in their lowest state that was found. Their total spin is free to change, which a real flight may be too quick for, and would then cost more. There are no vibrations, which would spread the threshold, and no spin–orbit coupling, which would lower it for a heavy open-shell atom. It isn't the ion energy at which sputtering begins, since an ion passes on only part of its energy, and that has to be turned outwards.", "check_against_measurements": "Three thresholds in r²SCAN were checked against electron-beam damage. A threshold's largest part is the energy to free an atom, which was checked by 24 elements' cohesive energies, without zero-point or spin–orbit terms. In r²SCAN those are a mean of 0.36 eV (6%) off, and the differences between elements 0.51 eV (25%), of which 94% have the right sign. The three thresholds meet the marks that were set beforehand, and those differences miss theirs, of 20%. Neither check has a surface of this sort, so it's unchecked.", "slab": "Ge₂₈H₂₄O₂Si₂₈, over 122 Å². The slab was cut from the bulk crystal, with 7 atomic layers and an H-capped back. The lowest 2 layers and their H are held. Of the surface before its modification: The alloy is one random arrangement, with each layer half Ge and every dimer Si–Ge, whereas Ge gathers at a real face. The modified layer is the lowest, in r²SCAN+rVV10 in our DFT code, of those that learned potentials proposed after 3,735 trial structures. A plasma leaves a layer that is less ordered, and often thicker. Its lattice is r²SCAN+rVV10's, from our DFT code. Its free atoms were relaxed in r²SCAN in VASP, to a largest force of 0.04 eV/Å.", "threshold_in_r²SCAN": {"eV": 13.0, "between_eV": [12.65, 13.35], "found": "as the middle of those two kicks, to within 2.7%", "the_Si_leaves_just_above_it_as": "SiO"}, "the_kicked_atoms": {"about": "In r²SCAN, before the kick. Bonds are judged by distance, up to 1.25 times the covalent radii's sum, but none is counted between a compound's cations, and only one for an H on a non-metal. Bader's charges scatter by about 0.1 e between like atoms, and divide a bond between the host's own atoms unreliably.", "kicked_mass_Da": 60.1, "depth_of_the_Si_under_the_highest_atom_Å": 2.7, "bonds_to_the_rest_Å": {"Si–Si": [2.38], "Si–Ge": [2.34], "O–Si": [1.64, 1.64]}, "bonds_within_the_group_Å": {"Si–O": [1.61, 1.64]}, "in_the_way": "Going straight, a kicked Si would pass 2.08 Å from Ge 65. They're 2.34 Å apart at rest, and their covalent radii sum to 2.31.", "Bader_charges_e": {"the_kicked_Si": 1.84, "the_whole_group": -1.44, "mean_of_the_atoms_that_hold_it": {"Ge": -0.07, "Si": 0.97}}, "the_slab's_gap_on_these_k_points_eV": 1.8}, "frozen_removal_energy": {"about": "The energy to take the kicked atoms far away with every atom frozen, theirs and the slab's, as single points on the r²SCAN structure. The slab and the free atoms are each neutral, and each the lowest that a few starting spins led to. The other methods start from r²SCAN's electronic states, and only rVV10 has long-range dispersion. Nothing relaxes, so it's more than a desorption energy.", "eV": {"r²SCAN": 11.62, "r²SCAN+rVV10": 11.88, "PBEsol": 11.51, "RPBE": 9.98, "HSE06": 11.89}, "the_methods": "agree that it costs energy", "spread_eV": 1.91, "spread_%_of_r²SCAN's": 16.5, "moments_in_r²SCAN_μB": {"free SiO₂": 2, "the slab that is left": 0.0}}, "trials_in_r²SCAN": [{"kick_eV": 12.65, "outcome": "the Si turned back", "after_fs": 342, "steps_calculated": 242, "highest_rise_of_the_group's_centre_Å": 4.38, "gained_by_changes_of_spin_state_eV": 0.03, "drift_of_the_total_energy_%_of_the_kick": 2.8}, {"kick_eV": 13.35, "outcome": "SiO leaves", "kicked_atoms_that_the_Si_left_behind": ["O"], "after_fs": 224, "steps_calculated": 150, "highest_rise_of_the_group's_centre_Å": 6.47, "kinetic_energy_along_the_normal_eV": 0.51, "binding_that_remains_eV": 0.05, "spare_eV": 0.3, "gained_by_changes_of_spin_state_eV": 0.04, "drift_of_the_total_energy_%_of_the_kick": 2.5}, {"kick_eV": 14.08, "outcome": "SiO leaves", "kicked_atoms_that_the_Si_left_behind": ["O"], "after_fs": 174, "steps_calculated": 117, "highest_rise_of_the_group's_centre_Å": 5.26, "kinetic_energy_along_the_normal_eV": 1.9, "binding_that_remains_eV": 0.18, "spare_eV": 1.56, "gained_by_changes_of_spin_state_eV": 0.03, "drift_of_the_total_energy_%_of_the_kick": 2.2}, {"kick_eV": 16.57, "outcome": "SiO leaves", "kicked_atoms_that_the_Si_left_behind": ["O"], "after_fs": 131, "steps_calculated": 91, "highest_rise_of_the_group's_centre_Å": 5.29, "kinetic_energy_along_the_normal_eV": 3.87, "binding_that_remains_eV": 0.16, "spare_eV": 3.52, "gained_by_changes_of_spin_state_eV": 0.03, "drift_of_the_total_energy_%_of_the_kick": 1.7}], "the_slowest_flight_that_left": {"about": "In r²SCAN, after the kick of 13.35 eV. The rise, the kinetic energy and the pull are along the normal, for the centre of mass of the kicked atoms with any ligands that hung on them, less any that have broken away. Their moment is that within the PAW spheres, which hold only part of it.", "columns": ["fs", "rise_Å", "kinetic_energy_eV", "the_cell's_potential_energy_eV", "pull_back_eV_per_Å", "moment_μB"], "rows": [[8.24, 0.52, 11.14, 2.03, 6.61, 0.0], [17.07, 1.01, 7.85, 4.26, 6.48, 0.0], [28.91, 1.54, 4.94, 6.09, 4.4, 0.0], [42.41, 2.03, 3.37, 7.15, 2.84, 0.03], [58.91, 2.52, 2.37, 7.57, 0.73, 0.01], [78.41, 3.02, 1.65, 8.9, 2.0, 0.0], [102.41, 3.53, 1.36, 9.42, 0.5, 0.0], [127.91, 4.01, 0.9, 9.78, 0.06, 0.0], [160.91, 4.51, 0.35, 10.42, 2.01, 0.17], [220.91, 6.42, 0.51, 10.61, -0.01, 0.0], [222.41, 6.44, 0.51, 10.55, 0.0, 0.0], [223.91, 6.47, 0.51, 10.49, 0.03, 0.0]], "hardest_pull_eV_per_Å": 6.89, "at_a_rise_of_Å": 0.69, "as_SiO_comes_clear": {"angle_from_the_normal_deg": 46, "kinetic_energy_of_its_sideways_motion_eV": 0.54, "kinetic_energy_of_its_rotation_and_vibration_eV": 0.19, "kinetic_energy_of_the_slab_eV": 1.95, "largest_move_of_an_atom_of_the_slab_Å": 1.3}}, "tests_of_the_method": {"The frozen removal energy in r²SCAN on a Γ-centred 3×3 mesh": {"eV": 11.63, "difference_eV": 0.01, "difference_%": 0.1}}, "structure": {"about": "In Å, with atoms counted from 0.", "cell": [[11.067, 0.0, 0.0], [0.0, 11.067, 0.0], [0.0, 0.0, 25.0]], "symbols": ["Si", "Si", "Ge", "Si", "Ge", "Si", "Ge", "Ge", "Ge", "Si", "Ge", "Si", "Si", "Si", "Ge", "Ge", "H", "H", "H", "H", "H", "H", "H", "H", "H", "H", "H", "H", "H", "H", "H", "H", "Si", "Ge", "Ge", "Si", "Ge", "Si", "Si", "Ge", "Si", "Ge", "Si", "Ge", "Si", "Ge", "Ge", "Si", "Ge", "Si", "Si", "Ge", "Si", "Ge", "Ge", "Si", "Ge", "Si", "Si", "Ge", "Ge", "Ge", "Si", "Si", "Si", "Ge", "Si", "Ge", "Si", "Ge", "Si", "Ge", "H", "H", "H", "H", "H", "H", "H", "H", "O", "O"], "positions": [[8.3, 5.533, 2.959], [0.0, 8.3, 2.959], [8.3, 0.0, 2.959], [0.0, 2.767, 2.959], [2.767, 5.533, 2.959], [5.533, 8.3, 2.959], [2.767, 0.0, 2.959], [5.533, 2.767, 2.959], [9.683, 4.15, 4.343], [1.383, 6.917, 4.343], [9.683, 9.683, 4.343], [1.383, 1.383, 4.343], [4.15, 4.15, 4.343], [6.917, 6.917, 4.343], [4.15, 9.683, 4.343], [6.917, 1.383, 4.343], [7.483, 4.721, 2.046], [9.133, 6.326, 2.044], [0.831, 9.102, 2.049], [10.237, 7.505, 2.044], [7.467, 10.225, 2.018], [9.121, 0.841, 2.006], [10.257, 1.954, 2.036], [0.807, 3.582, 2.037], [3.584, 6.371, 2.0], [1.93, 4.685, 2.029], [6.342, 9.119, 2.042], [4.724, 7.488, 2.036], [1.928, 10.234, 2.017], [3.598, 0.842, 2.015], [6.372, 3.599, 2.017], [4.704, 1.916, 2.021], [0.047, 5.517, 5.731], [2.752, 8.274, 5.732], [11.052, 0.048, 5.752], [2.715, 2.825, 5.665], [5.557, 5.52, 5.728], [8.263, 8.275, 5.686], [5.539, 11.069, 5.684], [8.335, 2.745, 5.811], [1.385, 4.13, 7.161], [4.178, 6.918, 7.194], [1.38, 9.696, 7.032], [4.112, 1.404, 6.964], [6.947, 4.168, 7.12], [9.63, 6.867, 7.056], [6.901, 9.683, 7.087], [9.718, 1.385, 7.252], [2.825, 5.468, 8.634], [5.374, 8.52, 8.513], [2.673, 11.138, 8.301], [5.57, 2.722, 8.379], [8.27, 5.504, 8.512], [11.096, 8.281, 8.366], [8.363, 10.959, 8.612], [0.03, 2.773, 8.597], [4.299, 4.009, 9.991], [7.342, 6.809, 10.269], [3.949, 9.88, 9.741], [6.846, 1.295, 9.895], [9.656, 4.181, 9.952], [1.371, 6.949, 9.914], [9.871, 9.587, 9.92], [1.433, 1.32, 9.825], [6.016, 4.475, 11.609], [9.168, 7.808, 11.341], [4.966, 0.412, 11.079], [7.901, 3.0, 11.242], [10.719, 5.96, 11.21], [2.259, 8.892, 11.103], [0.528, 10.627, 11.065], [3.252, 2.146, 11.138], [5.454, 4.305, 12.974], [8.819, 8.218, 12.783], [5.3, -0.076, 12.446], [8.451, 2.444, 12.575], [11.177, 5.516, 12.555], [2.75, 8.582, 12.533], [0.156, 11.018, 12.454], [2.836, 2.508, 12.581], [6.602, 6.0, 11.486], [6.242, 7.862, 9.734]], "held_atoms": [0, 1, 2, 3, 4, 5, 6, 7, 8, 9, 10, 11, 12, 13, 14, 15, 16, 17, 18, 19, 20, 21, 22, 23, 24, 25, 26, 27, 28, 29, 30, 31], "kicked_atoms": [57, 81, 80], "direction_of_the_kick": [0, 0, 1], "moves_of_over_0.2_Å_by_the_end_of_the_trial_at_13.35_eV": {"Si 40": [0.07, -0.09, 0.22], "Ge 41": [-0.1, -0.18, 0.07], "Ge 43": [0.09, -0.03, 0.29], "Ge 48": [0.05, -0.15, 0.34], "Si 49": [0.22, -0.26, -0.23], "Si 50": [0.08, -0.16, 0.16], "Ge 51": [-0.02, 0.21, 0.29], "Si 52": [-0.29, 0.39, -0.03], "Ge 53": [-0.06, -0.02, 0.19], "Ge 54": [0.0, 0.09, 0.25], "Si 55": [-0.13, 0.06, 0.22], "Ge 56": [0.0, 0.12, 0.53], "Si 57": [-2.83, -1.01, 6.07], "Si 58": [0.33, -0.26, 0.06], "Ge 59": [0.06, 0.24, 0.3], "Ge 60": [-0.39, 0.36, 0.07], "Si 62": [0.15, 0.16, 0.19], "Si 64": [-0.26, 0.37, 0.89], "Ge 65": [0.53, 0.32, 0.38], "Si 66": [0.15, -0.14, 0.15], "Ge 67": [-0.08, 0.44, 0.42], "Si 68": [0.01, 0.05, 0.2], "Ge 69": [0.27, -0.22, 0.16], "Si 70": [0.4, -0.1, 0.26], "Ge 71": [0.08, -0.14, 0.18], "H 72": [-0.26, -0.19, 0.72], "H 73": [0.9, 0.32, 0.44], "H 74": [0.13, -0.12, 0.16], "H 75": [0.17, 0.39, 0.27], "H 76": [-0.06, -0.03, 0.2], "H 77": [0.24, -0.29, 0.15], "H 78": [0.4, -0.11, 0.26], "H 79": [-0.01, -0.29, 0.19], "O 80": [-0.71, 0.47, 0.99], "O 81": [-1.24, -0.74, 7.16]}}, "run_times": ["r²SCAN relaxation in VASP (82 atoms): 264 s on 32 vCPUs (AMD EPYC).", "single point in VASP (r²SCAN), 7 runs (79 to 82 atoms): 71 to 1,056 s each on 32 vCPUs (AMD EPYC, Intel Xeon).", "single points of a free atom or molecule in VASP, in several spin states (r²SCAN), 4 runs (2 to 3 atoms): 35 to 93 s each on 16 vCPUs (AMD EPYC, Intel Xeon).", "a leg of a r²SCAN trajectory in VASP, 16 runs (82 atoms): 1,236 to 4,693 s each on 32 vCPUs (AMD EPYC, Intel Xeon).", "single points in VASP (r²SCAN, r²SCAN+rVV10, PBEsol, RPBE), 2 runs (79 to 82 atoms): 124 to 636 s each on 32 vCPUs (AMD EPYC, Intel Xeon).", "single points of a free atom or molecule in VASP, in several spin states (r²SCAN, r²SCAN+rVV10, PBEsol, RPBE) (3 atoms): 179 s on 16 vCPUs (AMD EPYC).", "r²SCAN single point in VASP, with Bader's charges by critic2 (82 atoms): 89 s on 32 vCPUs (AMD EPYC).", "single points in VASP (r²SCAN, HSE06), 2 runs (79 to 82 atoms): 976 to 1,188 s each on 32 vCPUs (AMD EPYC).", "single points of a free atom or molecule in VASP, in several spin states (r²SCAN, HSE06) (3 atoms): 122 s on 16 vCPUs (Intel Xeon)."]}